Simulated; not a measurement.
{"formula": "Na4GeSe4·14H2O", "space_group": "C2", "property": "Bader charges", "method": {"name": "r²SCAN+rVV10, with Bader's analysis of the density", "program": "our DFT code", "known_error": "In our tests on over 100 crystals, our DFT code's and VASP's mean charges of an element differed by 0.01 e in the median, and by about 0.3 e at most, in perchlorates, where our DFT code's match a calculation with all the electrons."}, "notes": ["Sites are numbered by element in the order of the structure's list, and are given only where an element's atoms differ by 0.05 e or more.", "A Bader charge is not an oxidation state: in a salt it's usually smaller, and in an alloy it also counts how the atoms share the space.", "Our own script averages the atoms' charges, and gives any maximum of the density on a bond between two like atoms of a non-metal or metalloid to those atoms.", "The remaining notes are on the crystal's structure and ground state.", "The gap in r²SCAN+rVV10 is typically 20 to 30% too narrow, by our tests."], "values": {"mean_charges_e": {"Na": 0.89, "Ge": 1.09, "O": -1.25, "H": 0.59, "Se": -0.92}, "charges_of_unlike_sites_e": {"H1": 0.58, "H2": 0.6, "H3": 0.59, "H4": 0.63, "H5": 0.62, "H6": 0.59, "H7": 0.59, "H8": 0.58, "H9": 0.59, "H10": 0.58, "H11": 0.58, "H12": 0.58, "H13": 0.59, "H14": 0.58}, "mean_basin_volumes_Å3": {"Na": 8.3, "Ge": 15.3, "O": 19.1, "H": 2.4, "Se": 36.8}}, "structure": {"cell": {"a": 12.746, "b": 10.876, "c": 8.043, "beta": 107.72}, "sites": [["Na", "4c", 0.1445, 0, 0.5898], ["Na", "4c", 0.1659, 0.2955, 0.3211], ["Ge", "2a", 0, 0.7152, 0], ["O", "4c", 0.0072, 0.0229, 0.3069], ["O", "4c", 0.0298, 0.2836, 0.8159], ["O", "4c", 0.141, 0.7858, 0.5533], ["O", "4c", 0.1416, 0.2147, 0.5785], ["O", "4c", 0.1709, 0.151, 0.0929], ["O", "4c", 0.1869, 0.4916, 0.4779], ["O", "4c", 0.2229, 0.437, 0.1416], ["H", "4c", 0.0386, 0.9674, 0.2379], ["H", "4c", 0.0104, 0.1042, 0.2604], ["H", "4c", 0.0404, 0.3729, 0.8294], ["H", "4c", 0.0823, 0.247, 0.9199], ["H", "4c", 0.091, 0.2439, 0.6399], ["H", "4c", 0.1034, 0.7298, 0.6119], ["H", "4c", 0.1139, 0.7662, 0.4297], ["H", "4c", 0.1213, 0.5334, 0.4025], ["H", "4c", 0.1514, 0.0636, 0.0845], ["H", "4c", 0.1693, 0.4898, 0.0599], ["H", "4c", 0.1804, 0.4984, 0.5941], ["H", "4c", 0.213, 0.241, 0.6592], ["H", "4c", 0.248, 0.1506, 0.095], ["H", "4c", 0.2345, 0.9022, 0.9306], ["Se", "4c", 0.0484, 0.5893, 0.7946], ["Se", "4c", 0.1504, 0.8408, 0.1378]], "relaxed_in": "r²SCAN+rVV10", "starting_structure": "a measured one from the Crystallography Open Database"}, "ground_state": {"method": "r²SCAN+rVV10", "program": "our DFT code", "energy_above_hull_meV_per_atom": 0, "magnetic_order": "none"}, "notes_on_the_results": {"notes": ["The remaining notes are on the crystal's structure and ground state.", "Its volume ends 5% smaller than in the measured structure from which it began. The calculation leaves out thermal and zero-point expansion."]}, "run_times": {"this_property": ["Our DFT code, r²SCAN+rVV10 single point with Bader charges (51 atoms, 80 k-points): 38 s on 16 vCPUs (AMD EPYC)."]}}